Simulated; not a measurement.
{"formula": "CaMn4P12", "space_group": "Im-3", "property": "optical response and colour of a metal", "method": {"name": "r²SCAN", "program": "dft", "known_error": "In our tests on 21 metals, its reflectance near 633 nm missed the measured one by 4 percentage points in the median, but by 19 to 28 in copper, TiN and AuAl₂, and in an earlier test by 38 in VN."}, "notes": ["The spectrum is that of independent particles, without local fields or spin–orbit coupling. The free electrons' damping isn't calculated, but taken as 0.1 eV. The transitions between bands are smeared by 0.1 eV, and their lifetimes, which would smooth peaks and dips, are left out.", "A reflectance is a flat surface's at normal incidence, and the colour is that of its mirror reflection in daylight. They and ε are means over polarisations. The film is free-standing and has that mean ε, and the sunlight is AM1.5G. The sphere is far smaller than the wavelength, and a value for a range is a mean over photon energy.", "These are the figures of the magnetic order that is given, and can change much with that order. The plasma energy and colour can be far off if the moments are false.", "The lowest plasmon is taken as the first energy at which ε₁ rises through zero with an ε₂ under 2, or under 5 if that zero is sharp. The strongest peak of energy loss can lie far higher. Over 8 eV ε₁ often grazes zero, so the plasmon can be many eV wide, and another zero could have counted. Its energy hasn't been tested against measurement.", "The remaining notes are on the crystal's structure and ground state.", "r²SCAN can give a metal moments that are too large, or that the real one lacks, and can choose the wrong order."], "values": {"unscreened_plasma_energy_of_free_electrons_eV": 1.87, "lowest_plasmon_eV": 20.5, "interband_onset_eV": null, "reflectance_percent": {"450 nm": 47, "550 nm": 45, "633 nm": 43, "650 nm": 43}, "permittivity_at_633_nm": {"ε1": 19, "ε2": 11}, "interband_ε2": {"0.5 eV": 49, "0.75 eV": 27, "1 eV": 10, "1.25 eV": 8.8, "1.5 eV": 7.9, "2 eV": 12, "3 eV": 20, "5 eV": 16}, "colour_CIELAB": {"L*": 73, "a*": -1, "b*": -2, "C*": 3}, "sunlight_absorbed_by_an_opaque_piece_percent": 56, "daylight_through_a_10_nm_film_percent": 26, "absorption_of_a_small_sphere_in_water_um2_per_um3": {"400 to 700 nm": 6.7, "700 to 1350 nm": 5.0}, "mean_interband_ε2_from_800_to_2500_nm": 18}, "structure": {"cell": {"a": 7.962}, "sites": [["Ca", "2a", 0, 0, 0], ["Mn", "8c", 0.25, 0.25, 0.25], ["P", "24g", 0, 0.1434, 0.3547]], "relaxed_in": "r²SCAN", "starting_structure": "a calculated one from the Alexandria database"}, "ground_state": {"method": "r²SCAN", "program": "dft", "energy_above_hull_meV_per_atom": 81, "magnetic_order": "ferromagnetic"}, "notes_on_the_results": {"notes": ["The mean ε₁ first rises through zero at 0.26 eV, but with an ε₂ of 76 that is too damped to count as a plasmon. The lowest zero that is sharp, or has little loss, is the plasmon at 20.50 eV.", "Up to 8 eV, the mean ε₂ of the transitions between bands has a local peak of 21 at 3.8 eV. It is already over 1 at 0.3 eV, the lowest energy that is looked at, so no onset is given. A clear window, in which it stays under 1 just above the plasmon, is looked for only where the plasmon lies under 5 eV.", "Between 0.5 and 5 eV, a small sphere of it in water absorbs with its most prominent peak at 1.00 eV, where its cross-section for each volume is 8.2 μm² per μm³ and ε is 1.4 + 11i. By 5 eV that cross-section has risen further, to 33. The sphere's plasmon needs ε₁ near −3.5 and a small ε₂."]}, "run_times": {"this_property": ["r²SCAN single point with independent-particle optics (17 atoms, 8×8×8 k-mesh, 170 bands, k·p interpolation between the k-points, spin-polarised): 68 s on 16 vCPUs (Intel Xeon)."]}}